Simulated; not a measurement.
{"formula": "Sr2MgGe2O7", "space_group": "P-42_1m", "property": "Pockels effect", "method": {"name": "r²SCAN perturbation theory for χ⁽²⁾, the Raman tensors, the Born charges and the vibrations at Γ, in a clamped cell at 0 K and at low optical frequency", "program": "The DFT code, with our own scripts for combining those by Veithen, Gonze and Ghosez's formula", "known_error": "In our tests on ten bulk crystals with gaps over 1.5 eV in r²SCAN, a main entry was typically 16% from the measured one and 0.6 to 1.3 times it, but three or four times off against films of AlN and GaN, and other entries were rougher."}, "notes": ["r is in Voigt's notation, with x, y and z along a, b and c. Symmetry gives the entries that aren't listed, and all change sign in the inverted crystal.", "Each largest value is over all polarisations of the light and directions of the field. The field's sense, which isn't given, is the one that makes r positive, and its parts' signs follow that.", "A field E changes the refractive index n by −n³rE/2.", "A direction in square brackets is a lattice vector's.", "The remaining notes are on the crystal's structure and ground state.", "The gap in r²SCAN is typically 20 to 30% too narrow, by our tests."], "caution": "Some of these results are doubtful; see the notes after them.", "values": {"largest_r_pm_per_V": 0.35, "largest_n3r_pm_per_V": 1.74, "largest_n3r_over_the_permittivity_along_the_field_pm_per_V": 0.19, "of_the_largest_r": {"light_polarised": "at θ = 46° from z and φ = 45° from x", "field": "at θ = 77° from z and φ = −135° from x", "electrons_part_pm_per_V": -0.06, "ions_part_pm_per_V": 0.41, "clamped_permittivity_along_the_field": 9.48, "vibrations_that_give_most": [{"frequency_cm-1": 107, "part_pm_per_V": 0.53, "kinetic_energy": "60% on Sr, 20% on Ge and 18% on O"}, {"frequency_cm-1": 321, "part_pm_per_V": -0.34, "kinetic_energy": "75% on O and 16% on Ge"}, {"frequency_cm-1": 212, "part_pm_per_V": 0.32, "kinetic_energy": "82% on O and 16% on Mg"}]}, "of_the_largest_n3r_over_the_permittivity": {"light_polarised": "at θ = 47° from z and φ = 45° from x", "field": "along [1 1 −1]", "refractive_index": 1.708, "r_pm_per_V": 0.34, "electrons_part_pm_per_V": -0.05, "ions_part_pm_per_V": 0.39, "clamped_permittivity_along_the_field": 9.16, "vibrations_that_give_most": [{"frequency_cm-1": 107, "part_pm_per_V": 0.49, "kinetic_energy": "60% on Sr, 20% on Ge and 18% on O"}, {"frequency_cm-1": 321, "part_pm_per_V": -0.31, "kinetic_energy": "75% on O and 16% on Ge"}]}, "r_pm_per_V": {"r41": 0.34, "r63": -0.15}, "electrons_parts_pm_per_V": {"r41": -0.07, "r63": -0.07}, "ions_parts_pm_per_V": {"r41": 0.41, "r63": -0.07}, "refractive_indices_for_light_polarised": {"across c": 1.696, "along c": 1.722}}, "structure": {"cell": {"a": 8.175, "c": 5.318}, "sites": [["Sr", "4e", 0.1652, 0.6652, 0.4917], ["Mg", "2a", 0, 0, 0], ["Ge", "4e", 0.3572, 0.8572, 0.0505], ["O", "2c", 0, 0.5, 0.817], ["O", "4e", 0.3615, 0.8615, 0.7261], ["O", "8f", 0.0816, 0.1783, 0.7949]], "relaxed_in": "r²SCAN", "starting_structure": "a calculated one from the Materials Project"}, "ground_state": {"method": "r²SCAN", "program": "dft", "energy_above_hull_meV_per_atom": 0, "magnetic_order": "none"}, "notes_on_the_results": {"notes": ["The electrons' response keeps r²SCAN's own gap, which is about 4.4 eV on its k-mesh, though a mesh can miss the band edges. The cell is clamped, as above its acoustic resonances, so the part that a piezoelectric strain adds is left out.", "An error of 0.06 eV/Å² in the force constants could change the largest r by up to about 0.04 pm/V.", "The product n³r is largest for about the same light and field as r.", "An error of 0.06 eV/Å² in the force constants could change the r in the largest n³r over the permittivity by up to about 0.04 pm/V."]}, "run_times": {"this_property": ["r²SCAN DFPT Raman tensors and χ⁽²⁾ with their ground state (24 atoms, 12 k-points, 45-point k-mesh for the density and further k-points of its own for the field's response): 81 s on 16 vCPUs (AMD EPYC).", "r²SCAN DFPT Γ-point phonons, permittivity and Born charges with their ground state (24 atoms, 24 k-points, further k-points of its own for the field's response): 78 s on 16 vCPUs (AMD EPYC).", "Together these used 42 vCPU-minutes."]}}